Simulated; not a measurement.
{"formula": "BiCuPdSe3", "space_group": "P2_12_12_1", "property": "point defect", "of": {"defect": "Pb on Bi's site"}, "method": {"name": "r²SCAN supercell at one k-point, searched from several starting structures in PBEsol, corrected for its size, and set against HSE06's band edges", "program": "VASP 6.6.1, with our DFT code for the band edges and the permittivity, and pydefect 0.10.1 for the correction", "known_error": "Twenty-four acceptors' levels were 0.26 eV from measured ones on average, and mostly too deep; formation energies were 0.5 eV off for Schottky and Frenkel pairs, nearly all in halides, and a like calculation of neutral oxygen vacancies was 0.8 eV off."}, "notes": ["Charges from +1 to −1 were calculated, in a supercell of 48 atoms whose images lie 9.5 Å apart. There, at one mean-value k-point, away from Γ, VASP relaxed eight defect structures with PBEsol, and then, with r²SCAN, the best at each charge that the defect held. A relaxation stops, often at its first step in the second functional, once it is predicted to gain under 4 meV more in the first or 8 meV in the second, and that gain is counted. One that runs out of steps may have up to 50 meV left. The size correction (after Kumagai and Oba) uses a static permittivity of 29 to 35 by axis, from our DFT code's perturbation theory with r²SCAN. That functional gives this crystal a direct gap of only 0.53 eV, so the permittivity is a rough one, from a coarse k-mesh that avoids the points of high symmetry.", "The remaining notes are on the crystal's structure and ground state.", "r²SCAN puts Cu's and Ag's filled d levels too high, so such a compound's gap is typically 0.6 to 1.1 eV too narrow, and can close."], "caution": "Some of these results are doubtful; see the notes after them.", "structure": {"cell": {"a": 5.125, "b": 8.054, "c": 13.437}, "sites": [["Bi", "4a", 0.0879, 0.1216, 0.1326], ["Cu", "4a", 0.0301, 0.1147, 0.4393], ["Pd", "4a", 0.0068, 0.6342, 0.7503], ["Se", "4a", 0.2284, 0.1331, 0.9124], ["Se", "4a", 0.2331, 0.6331, 0.9142], ["Se", "4a", 0.2463, 0.3822, 0.7026]], "relaxed_in": "r²SCAN", "starting_structure": "a measured one from the Crystallography Open Database"}, "values": {"host_band_gap_eV": 1.0, "stable_charges": [0, -1], "transition_levels": [{"charges": "0/-1", "above_valence_band_eV": 0.06, "below_conduction_band_eV": 0.95, "kind": "probably a shallow acceptor"}], "formation_energy_with_fermi_level_at_valence_band_top_eV": {"0": 0.7, "-1": 0.76}, "formation_energy_with_fermi_level_in_mid_gap_eV": 0.26, "growth_for_these_energies": {"favours_the_defect": "most", "chemical_potentials_from_elements_at_0_K_eV": {"Pb": -1.09, "Bi": -0.77}, "in_equilibrium_with": ["solid PdSe from the Materials Project", "solid CuSe from our own calculations", "solid PbSe from the Materials Project"]}, "unpaired_electrons": {"0": 1, "-1": 0}}, "ground_state": {"method": "r²SCAN", "program": "our DFT code", "energy_above_hull_meV_per_atom": 0, "magnetic_order": "none"}, "notes_on_the_results": {"notes": ["Aligned by the mean electrostatic potential, HSE06's valence-band top lies 0.43 eV below r²SCAN's, and its conduction-band bottom 0.09 eV above r²SCAN's, whose gap is 0.48 eV with the supercell's settings. These values leave out spin–orbit coupling, which narrows the ground state's gap by 0.09 eV. Unless it is said below, a deep level stays put while those edges move, so its depth changes by that edge's shift.", "At a charge of 0 the hole has a wide orbital made of the band's own states, so that hole's energy is counted from the valence-band top, and moves with it from r²SCAN to HSE06.", "At a charge of −1, it has 4 Se at 2.88 to 3.11 Å and 2 Pd at 3.23 to 3.28 Å, where Bi had 4 Se at 2.77 to 3.05 Å and 2 Pd at 3.27 to 3.37 Å. At a charge of 0, with one unpaired electron, it has 4 Se at 2.90 to 3.10 Å and 2 Pd at 3.22 to 3.28 Å, where Bi had 4 Se at 2.77 to 3.05 Å and 2 Pd at 3.27 to 3.37 Å.", "Spin–orbit coupling is left out, and could move a level in the 6p shell of Pb by half an eV or more, though hardly one in its 6s shell. This method has missed carriers that trap themselves on low-spin Co in its oxides, so it may miss one on Pd here, and a level near a band edge may in truth be deeper.", "With the Fermi level less than 0.24 eV below the conduction-band bottom its energy is below zero, so it would form until it had pushed the Fermi level back.", "The level (0/−1) is probably shallow, since nearly all of its depth is the correction for the cell's size. Only the nearest neighbours are listed, so longer bonds may be left out.", "The remaining notes are on the crystal's structure and ground state.", "The ground state's band edges weren't searched for again with spin–orbit coupling, so its gap with that may be too wide."]}, "run_times": {"this_property": ["Our DFT code, HSE06 single point with band energies (24 atoms, 30 k-points, bands at 9 k-points): 12 min on 32 vCPUs (AMD EPYC).", "Our DFT code, r²SCAN single point with band energies (24 atoms, 54 k-points, bands at 4 k-points): 23 s on 16 vCPUs (AMD EPYC).", "Our DFT code, r²SCAN DFPT permittivity and Born charges with their ground state (24 atoms, 30 k-points): 36 min on 16 vCPUs (AMD EPYC).", "Our DFT code, r²SCAN DFPT Γ-point phonons with their ground state (24 atoms, 30 k-points): 6.2 h on 16 vCPUs (AMD EPYC).", "pydefect, finite-size charge corrections, 7 runs: 2 s each on 4 vCPUs (AMD EPYC), summing to 14 s.", "Its runs, timed or not, include those on the perfect crystal, and any on an element, but not those behind its hull of competing phases."]}}